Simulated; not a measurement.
{"formula": "CmH2At", "space_group": "R-3m", "property": "refractive index and optical absorption", "method": {"name": "r²SCAN+rVV10 by independent particles, moved to HSE06's gap, without excitons, local fields, phonons or spin–orbit coupling", "program": "dft", "known_error": "We have no test on magnets, and in our tests on 54 other crystals with direct gaps over 1.2 eV, it missed the refractive index measured below the gap by 3% on average."}, "notes": ["Spin–orbit coupling, which is left out, narrows the band gap by an estimated 0.45 eV, and may move the onsets by as much. A solar cell's efficiency could be far from this one.", "The onsets share the error of HSE06's gap. We have no test on such magnets, and in our tests on four magnetic dioxides of actinides HSE06 missed the measured gap by 0.3 eV on average.", "The remaining notes are on the crystal's structure and ground state.", "Nearly all the compounds of At and Cm from which the hull is built are copies of like elements' compounds, so a missing competing phase is likelier than usual.", "Spin–orbit coupling, left out unless a result names it, is strong in At. In our r²SCAN tests it raised four astatides' formation energies by 0.2 eV per At atom, lowered KAtF₄'s by as much, and narrowed the astatides' gaps by up to 0.9 eV.", "The gap in r²SCAN+rVV10 is typically 20 to 30% too narrow, by our tests.", "With spin–orbit coupling a gap in r²SCAN+rVV10 is usually too narrow, so it needn't be nearer the real one than the gap without.", "r²SCAN+rVV10 can choose the wrong magnetic order, or give one to a crystal that really has none."], "caution": "Some of these results are doubtful; see the notes after them.", "values": {"refractive_index_at_long_wavelengths": 2.49, "electronic_permittivity": 6.22, "refractive_index_at_589_nm": 2.65, "refractive_index_at_589_nm_by_polarisation": {"across c": 2.66, "along c": 2.62}, "birefringence_at_long_wavelengths": 0.012, "birefringence_at_589_nm": 0.037, "abbe_number": null, "onset_of_direct_absorption_at_1_per_μm_eV": 3.0, "onset_above_band_gap_eV": 0.59, "onset_of_direct_absorption_at_10_per_μm_eV": 3.4, "direct_absorption_at_589_nm_per_μm": 0, "efficiency_of_an_ideal_solar_cell_0.5_μm_thick_by_direct_absorption_percent": 3.9}, "structure": {"cell": {"a": 3.964, "c": 34.158}, "sites": [["Cm", "6c", 0, 0, 0.1197], ["H", "6c", 0, 0, 0.1863], ["H", "6c", 0, 0, 0.4573], ["At", "6c", 0, 0, 0.281]], "relaxed_in": "r²SCAN+rVV10", "starting_structure": "a guess, made by putting other elements into another crystal's structure, with its cell estimated from like compounds, by learned potentials and a fit to DFT's volumes"}, "ground_state": {"method": "r²SCAN+rVV10", "program": "dft", "energy_above_hull_meV_per_atom": 3, "magnetic_order": "antiferromagnetic"}, "notes_on_the_results": {"notes": ["Every transition is moved up by 0.87 eV, which makes the least direct gap 2.91 eV, as in HSE06. The band gap in HSE06 is 2.41 eV, and without phonons nothing is absorbed between the two.", "The transition across r²SCAN+rVV10's least direct gap is forbidden or nearly so: its Kane energy 2|p|²/m is under 0.01 eV. The first transition at that point whose mean Kane energy is 1 eV or more lies 0.82 eV higher.", "Some polarisation reaches 1 per μm at 2.92 eV, and at 3.18 eV all of them do, a spread of 0.26 eV. By axis, it is first reached at 2.99 eV across c and 3.17 eV along c. In between, the strongest absorption falls back to 1.1 per μm, at 2.98 eV.", "Up to 10 eV, the mean ε₂, smoothed by 0.1 eV, has peaks of 7.0 at 4.5 eV, 6.9 at 5.5 eV and 8.6 at 6.9 eV.", "The mean index rises by 0.1377 from 656 to 486 nm, for an Abbe number of 12.0, which doesn't count, since with phonons the crystal would absorb some of that light across its indirect gap.", "Sunlight (AM1.5G) offers 7.4 mA/cm² above the band gap of 2.41 eV, of which a film 500 nm thick on a mirror, with no reflection at its front, absorbs 2.0 by direct transitions. With only the radiative loss of a perfect absorber with that gap, a film's efficiency would be 3.9%. With so indirect a gap a real film also absorbs with a phonon's help, as silicon does, and could be far more efficient.", "In a magnet one shift for all transitions is crude, and those within an ion's own shell, which colour many such crystals, are missing. Its magnetic order, with its orbitals, has less symmetry than the given structure, and so adds to any difference between polarisations. Domains, or warmth, would average that part out. Local fields would lower the index and the absorption most for light polarised perpendicular to its layers. In our tests on four layered semiconductors, that index less the one within the layers was 0.2 to 0.6 too high, so a large birefringence may be half the real one, and a small one many times too small or of the wrong sign. If p, d or f levels of Cm and At form a band edge, spin–orbit coupling mixes them, which can brighten a weak or forbidden transition, though not one that parity forbids, and can shrink the spread between polarisations. r²SCAN+rVV10 misplaces the f levels of Cm, so the transitions from or to them are unreliable.", "The order of its spins splits polarisations that the given structure makes alike, so the spread of the onsets is unsure, and the birefringence may owe something to that order."]}, "run_times": {"this_property": ["HSE06 single point with band energies (16 atoms, 36 k-points, bands at 8 k-points, spin-polarised): 15 min on 16 vCPUs (Intel Xeon).", "r²SCAN+rVV10 single point with independent-particle optics, 2 runs (16 atoms, 196 k-points, spin-polarised): 51 s (1 k-point for the optics, 74 empty bands) and 27 min (109 empty bands, k·p interpolation between the k-points) on 16 vCPUs.", "Together these used 11 vCPU-hours."]}}